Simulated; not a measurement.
{"formula": "SrCoF4", "space_group": "I4_1/a", "property": "altermagnetism and spin splitting", "method": {"name": "r²SCAN+U (U = 2.3 eV on Co)", "program": "dft", "known_error": "Its classing of a given order agreed with a second analysis for all 137 antiferromagnets in our tests, so it is as sure as the calculated order and structure."}, "notes": ["In the calculated order, spins are opposed in all of the Co–Co pairs at 3.97 Å and in none at 5.46 Å. The real crystal's pattern can be another.", "The remaining notes are on the crystal's structure and ground state.", "In our tests on five chlorides and bromides, the gap in r²SCAN with a U was up to 1.5 eV too narrow. We have tested no fluoride, whose gap may be several eV too narrow.", "r²SCAN+U can choose the wrong magnetic order, or give one to a crystal that really has none."], "caution": "The crystal's structure or ground state is in some doubt; see the notes after the results.", "values": {"is_altermagnet": false, "largest_spin_moment_within_a_sphere_μB": 2.58}, "structure": {"origin_choice": 2, "cell": {"a": 5.464, "c": 11.523}, "sites": [["Sr", "4a", 0, 0.25, 0.125], ["Co", "4b", 0, 0.25, 0.625], ["F", "16f", 0.175, -0.0021, 0.2856]], "relaxed_in": "r²SCAN+U (U = 2.3 eV on Co)", "starting_structure": "a calculated one from the Alexandria database"}, "ground_state": {"method": "r²SCAN+U", "program": "dft", "energy_above_hull_meV_per_atom": 37, "magnetic_order": "antiferromagnetic"}, "notes_on_the_results": {"notes": ["It isn't an altermagnet, since an inversion takes one spin's atoms to the other's, which makes the two spins' bands the same at every k-point. None of the orders that were searched is one.", "The remaining notes are on the crystal's structure and ground state.", "Another structure of this formula, one built by analogy with a form of BaCoF₄, in space group Cmc2_1, lies 9 meV per atom below the crystal."]}}